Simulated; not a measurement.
{"reaction": "Bi(vinyl)3 → BiH(vinyl)2 + C2H2", "what": "β-Hydride elimination from vinyl in trivinylbismuth, in the gas", "ligands": {"vinyl": "vinyl"}, "about": "Each species is calculated as one uncharged molecule in vacuum, in its lowest form found, whatever its form in a real solid, liquid or vapour. Molecules are chosen to fill series, and some have never been made.", "series": ["β-Hydride elimination from vinyl in M(vinyl)3, in the gas", "β-Hydride elimination from X in BiX3, in the gas"], "method": {"program": "The DFT code, in Gaussian basis sets, with all electrons and scalar relativity (X2C).", "structures": "Shapes, conformers and spins were searched with the learned potential OrbMol-v2. The lowest few of each spin were then relaxed in PBE0-D3(BJ), which also gave the harmonic vibrations. That used x2c-TZVPPall on C and H, and the energies' basis on other atoms.", "energies": "Single points on those structures, each with a search for lower electronic states, in x2c-TZVPPall (quadruple zeta from K on) with added diffuse functions, and with no counterpoise correction. Open shells are unrestricted, and so is a singlet where that lowers it. Each species has the spin that is lowest in ωB97M-V, which is the main method. ωB97M(2) is a double hybrid.", "CCSD(T)": "On restricted Hartree–Fock orbitals, in x2c-TZVPPall, plus MP2's change on going to x2c-QZVPPall with added diffuse functions. Hf to Hg instead have cc-pwCVTZ-PP and cc-pwCVQZ-PP, with core potentials. The valence is correlated, with any shells just under it, and the rest is frozen. It isn't extrapolated to a complete basis.", "thermal_terms": "An ideal gas at 1 bar, of rigid rotors with PBE0-D3(BJ)'s unscaled harmonic vibrations. The entropy of modes under about 100 cm⁻¹ is damped by Grimme's formula. Only one conformer counts, so entropies and free energies of floppy molecules are rough. All the methods share these terms, and the spin–orbit shift.", "charges_and_bond_orders": "Intrinsic charges and spin populations come from the DFT code's own form of intrinsic atomic orbitals, and bond orders are Wiberg–Mayer indices in similar orbitals.", "spin_orbit_coupling": "Its shift is that of self-consistent two-component PBE0, in a triple-zeta basis with spin–orbit core potentials on heavy atoms. A light degenerate radical has its first-order lowering instead, and a free F, Cl or Br atom has its hydride's shift plus that lowering (an atom's from the DFT code's built-in PBE atom)."}, "check_against_measurements": "This kind of step is unchecked, as the check had no such case. On 16 measured enthalpies of reductive elimination (of H2, CH4, SiH4 or a halogen, mostly from groups 13 and 14), ωB97M-V is off by a mean of 11 kJ/mol (3.7%), and passes the marks that were set beforehand.", "check_of_the_search": "Of 139 random reactions that were searched again, with 2.5 times the effort and other random starts, 0 of 263 species and 2 of 32 saddles came out over 4 kJ/mol lower. The largest fall in a barrier was 41 kJ/mol (13%). The reaction enthalpies moved by a mean of 0.1 kJ/mol (0.04%). That leaves out 1 whose repeat hadn't ended.", "doubts": ["Some of these results are doubtful; see the notes after them."], "products_less_reactants": {"enthalpy_at_298_K_kJ_per_mol": {"ωB97M-V": 152.6, "PBE0-D3(BJ)": 172.5, "r²SCAN-D4": 163.1, "ωB97M(2)": 151.7, "CCSD(T)": 150.6}, "agreement": "The 5 values agree on its sign. They span 22 kJ/mol, or 14% of ωB97M-V's.", "its_parts_kJ_per_mol": {"ωB97M-V electronic energy": 171.7, "spin–orbit shift": -0.2, "PBE0-D3(BJ) zero-point energy": -21.8, "heating to 298 K": 2.9}, "PBE0-D3(BJ)_entropy_at_298_K_J_per_mol_K": 160, "ωB97M-V_Gibbs_energy_at_1_bar_kJ_per_mol": {"298 K": 105, "500 K": 71, "700 K": 37}, "D3(BJ)_dispersion's_part_of_PBE0's_value_kJ_per_mol": 13.4}, "barrier": {"path": "One step, in the reactant's spin, in which a hydrogen moves from the ligand's β carbon to the centre, through a four-membered ring. No other mechanism was searched, and one may be faster.", "search": "It's the lowest found in 176 tries with the learned potential OrbMol-v2, refined in PBE0-D3(BJ). It was followed downhill to both sides in PBE0-D3(BJ) too.", "check_against_measurements": "This reaction counts as unchecked, as the check had too few cases like it. A check on 9 measured activation energies (of β-hydride elimination from alkyls of B, Al and Ga, and of the decay of SiH4, Si2H6 and GeH4) missed its marks, as only 5 gave a saddle in PBE0. With ωB97M-V added for such saddles, 9 of the same cases give one, and ωB97M-V is off by a mean of 10 kJ/mol (6.3%), and most on Si2H6, whose saddle lies under its products. Its changes between like molecules are 83% off, and too few are clear for a verdict.", "from_the_separate_reactants_to_the_saddle_without_tunnelling": {"enthalpy_at_298_K_kJ_per_mol": {"ωB97M-V": 286.3, "PBE0-D3(BJ)": 266.2, "r²SCAN-D4": 246.1, "ωB97M(2)": 286.7, "CCSD(T)": 266.4}, "agreement": "The 5 values agree on its sign. They span 41 kJ/mol, or 14% of ωB97M-V's.", "its_parts_kJ_per_mol": {"ωB97M-V electronic energy": 312.5, "spin–orbit shift": -4.2, "PBE0-D3(BJ) zero-point energy": -23.9, "heating to 298 K": 1.9}, "PBE0-D3(BJ)_entropy_at_298_K_J_per_mol_K": 23, "ωB97M-V_Gibbs_energy_at_1_bar_kJ_per_mol": {"298 K": 280, "500 K": 275, "700 K": 270}, "D3(BJ)_dispersion's_part_of_PBE0's_value_kJ_per_mol": 4.3}, "saddle_in_PBE0-D3(BJ)": {"imaginary_wavenumber_cm⁻¹": 453, "breaking": [{"bond": "C–H", "length_Å": 1.303, "order": 0.52}, {"bond": "Bi–C", "length_Å": 3.103, "order": 0.47}], "forming": [{"bond": "Bi–H", "length_Å": 2.046, "order": 0.43}], "moving_hydrogen's_intrinsic_charge_e": 0.05, "centre's_intrinsic_charge_e": 0.62, "atoms_Å": "Bi 0.000 0.000 0.000; C -2.128 1.040 2.077; C -1.156 0.148 1.920; H -2.679 1.144 3.009; H -2.429 1.716 1.279; H -0.892 -0.501 2.753; C 2.553 -0.058 -1.525; C 1.852 -0.555 -2.427; H 1.980 0.309 -0.413; H 3.593 0.191 -1.356; H 1.277 -0.981 -3.216; C 0.000 -2.920 1.234; C 0.637 -2.084 0.425; H 0.341 -3.943 1.374; H -0.887 -2.635 1.791; H 1.510 -2.418 -0.129"}}, "rates": {"method": "Transition-state theory for this one path, with no tunnelling or recrossing. It's capped where the step or its reverse would outrun the collisions of hard spheres 5 Å across. It's the forward rate alone, in the high-pressure limit, so a small molecule at a reactor's pressure can be far slower, and a surface far faster. The rates aren't checked against measurements, and an error of 10 kJ/mol changes one 8-fold at 300 °C. The methods share their entropies, whose error can be tenfold too, and isn't in the spread.", "200 °C": {"log10_of_the_rate_per_s": {"ωB97M-V": -17.4, "PBE0-D3(BJ)": -15.2, "r²SCAN-D4": -13.0, "ωB97M(2)": -17.5, "CCSD(T)": -15.2}, "spread_across_methods_in_powers_of_ten": 4.5, "in_ωB97M-V": {"set_by": "the saddle", "ΔH_kJ_per_mol": 288, "log10_of_the_prefactor_of_exp(−ΔH/RT)_per_s": 14.3}}, "300 °C": {"log10_of_the_rate_per_s": {"ωB97M-V": -11.8, "PBE0-D3(BJ)": -10.0, "r²SCAN-D4": -8.1, "ωB97M(2)": -11.8, "CCSD(T)": -10.0}, "spread_across_methods_in_powers_of_ten": 3.7, "in_ωB97M-V": {"set_by": "the saddle", "ΔH_kJ_per_mol": 288, "log10_of_the_prefactor_of_exp(−ΔH/RT)_per_s": 14.5}}, "400 °C": {"log10_of_the_rate_per_s": {"ωB97M-V": -7.8, "PBE0-D3(BJ)": -6.3, "r²SCAN-D4": -4.7, "ωB97M(2)": -7.9, "CCSD(T)": -6.3}, "spread_across_methods_in_powers_of_ten": 3.2, "in_ωB97M-V": {"set_by": "the saddle", "ΔH_kJ_per_mol": 289, "log10_of_the_prefactor_of_exp(−ΔH/RT)_per_s": 14.6}}}, "species": [{"species": "Bi(vinyl)3", "name": "trivinylbismuth", "formula": "C6H9Bi", "spin": "singlet", "starts_relaxed": {"by the learned potential": 68, "by DFT, until clearly higher": 3}, "in_PBE0-D3(BJ)": {"bonds_to_the_centre": [{"ligand": "vinyl", "count": 3, "distances_Å": {"Bi–C": 2.235}, "bond_order": 0.91, "relaxed_force_constant_N_per_m": 187, "ligand's_intrinsic_charge_e": -0.24}], "angles_degrees": {"C–Bi–C": [94]}, "centre's_charge_e": {"intrinsic": 0.72, "Bader": 1.01}, "dipole_moment_D": 0.02, "highest_filled_level_eV": -6.74, "orbital_gap_eV": 6.2, "zero_point_energy_kJ_per_mol": 328.1, "entropy_at_298_K_J_per_mol_K": 416, "strongest_harmonic_infrared_bands_[cm⁻¹,km/mol]": [[463, 69], [991, 61], [1035, 56], [1255, 84], [3147, 57]], "atoms_Å": "Bi 0.000 0.000 0.000; C 1.597 1.387 2.373; C 0.497 0.721 2.056; H 1.781 1.736 3.387; H 2.364 1.612 1.637; H -0.249 0.516 2.821; C 2.938 0.545 -1.085; C 1.720 1.051 -0.965; H 3.736 1.090 -1.585; H 3.194 -0.433 -0.689; H 1.501 2.034 -1.375; C 1.860 -2.243 1.271; C 1.095 -1.934 0.234; H 2.353 -3.210 1.347; H 2.030 -1.547 2.086; H 0.947 -2.660 -0.562"}}, {"species": "BiH(vinyl)2", "name": "hydridodivinylbismuth", "formula": "C4H7Bi", "spin": "singlet", "starts_relaxed": {"by the learned potential": 32, "by DFT, until clearly higher": 3}, "in_PBE0-D3(BJ)": {"bonds_to_the_centre": [{"ligand": "H", "count": 1, "distances_Å": {"Bi–H": 1.794}, "bond_order": 0.95, "relaxed_force_constant_N_per_m": 190, "ligand's_intrinsic_charge_e": -0.12}, {"ligand": "vinyl", "count": 2, "distances_Å": {"Bi–C": 2.225}, "bond_order": 0.93, "relaxed_force_constant_N_per_m": 198, "ligand's_intrinsic_charge_e": -0.23}], "angles_degrees": {"C–Bi–C": [93], "C–Bi–H": [92, 93]}, "centre's_charge_e": {"intrinsic": 0.59, "Bader": 0.97}, "dipole_moment_D": 0.62, "highest_filled_level_eV": -6.95, "orbital_gap_eV": 6.37, "zero_point_energy_kJ_per_mol": 234.8, "entropy_at_298_K_J_per_mol_K": 376, "strongest_harmonic_infrared_bands_[cm⁻¹,km/mol]": [[627, 45], [982, 59], [1246, 36], [1794, 260], [3115, 38]], "atoms_Å": "Bi 0.000 0.000 0.000; H -0.174 -1.738 0.411; C -1.288 1.775 2.235; C -0.582 0.670 2.040; H -1.558 2.116 3.231; H -1.635 2.395 1.413; H -0.249 0.075 2.885; C 2.719 0.738 1.436; C 2.178 -0.020 0.495; H 2.122 1.386 2.071; H 3.791 0.741 1.620; H 2.810 -0.655 -0.121"}}, {"species": "C2H2", "name": "acetylene", "formula": "C2H2", "smiles": "C#C", "spin": "singlet"}], "notes_on_the_results": {"doubts": ["In ωB97M-V, the saddle is a mixture of spins (⟨S²⟩ is 0.19, against 0.00 for a pure singlet), and its energy isn't corrected for that.", "The DFT code warned of the saddle in r²SCAN-D4 (changed spin), so that method's value is less sure."]}, "run_times": ["search over shapes, conformers and spins, with the learned potential OrbMol-v2, 3 runs (4 to 16 atoms): 14 to 251 s each on 4 vCPUs (AMD EPYC).", "PBE0-D3(BJ) relaxations and vibrations, in the DFT code, 2 runs (12 to 16 atoms): 243 to 539 s each on 8 vCPUs (AMD EPYC).", "single points in four functionals, with PBE0's charges and bond orders, in the DFT code, 3 runs (12 to 16 atoms): 87 to 692 s each on 8 vCPUs (AMD EPYC, Intel Xeon).", "PBE0-D3(BJ) relaxations and vibrations, in the DFT code (4 atoms): 8 s on 4 vCPUs (AMD EPYC).", "single points in four functionals, with PBE0's charges and bond orders, in the DFT code (4 atoms): 18 s on 4 vCPUs (AMD EPYC).", "PBE0 single points without and with spin–orbit coupling, in the DFT code, 2 runs (16 atoms): 13 to 14 s each on 8 vCPUs (AMD EPYC).", "CCSD(T) in a triple-zeta basis, and MP2 in a quadruple-zeta one, in the DFT code, 3 runs (12 to 16 atoms): 49 to 376 s each on 16 vCPUs (AMD EPYC, Intel Xeon).", "PBE0 single points without and with spin–orbit coupling, in the DFT code, 2 runs (4 to 12 atoms): 5 to 13 s each on 4 vCPUs (AMD EPYC).", "CCSD(T) in a triple-zeta basis, and MP2 in a quadruple-zeta one, in the DFT code (4 atoms): 8 s on 4 vCPUs (AMD EPYC).", "search for the saddle point, with the learned potential OrbMol-v2, 2 runs (16 atoms): 367 to 939 s each on 4 vCPUs (Intel Xeon).", "PBE0-D3(BJ) saddle search and vibrations, in the DFT code (16 atoms): 664 s on 8 vCPUs (Intel Xeon)."]}